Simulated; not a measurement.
{"formula": "V6CrGe", "space_group": "Amm2", "property": "relaxed structure and formation energy", "method": {"name": "r²SCAN", "program": "dft", "known_error": "On alloys and other crystals with few anions or none in our tests, it missed measured formation enthalpies by 0.05 eV per atom and volumes by 1.5% on average. Its competing phases and elements may have used any of our builds. Put on one zero, their energies agreed within 0.13 meV per atom in nine of ten, but about one magnetic run in fifty ended in another state."}, "notes": ["A learned potential took the relaxation's first steps, and DFT finished it. No distortion of lower symmetry was looked for, except any that an order of spins or orbitals brings, so the crystal may be unstable against one.", "The hull is built from a list of measured and predicted phases of these elements, in the same method. Most of those were relaxed by a learned potential and then loosely by DFT, which in a few left the potential's cell as it was.", "In our tests the cohesive energies of 22 transition metals missed by 0.4 eV per atom on average, and a compound carries its elements' errors in proportion.", "The states at the Fermi level are averaged over about 0.1 eV.", "A label such as V1 counts that element's sites, in the structure's order.", "The formation energy is relative to bcc V, antiferromagnetic bcc Cr and diamond Ge.", "r²SCAN puts the magnetic metals Cr, Fe and Co too low in energy beside many of their compounds, so one that has been made can seem unstable, most of all where that element is among its competing phases. In our tests, the formation energies of CoSb, Co₂P, Zr₂Co, HfCo₂, FeGe, FeSi and Cr₃Si lay about 0.1 to 0.2 eV per atom above measured ones, but those of Pt's alloys with Cr or Fe (CrPt₃, FePt, FePt₃ and Fe₃Pt) lay about as far below."], "values": {"formation_energy_eV_per_atom": -0.136, "energy_above_hull_meV_per_atom": 66, "cohesive_energy_eV_per_atom": 4.56, "band_gap_eV": 0.0, "states_at_fermi_level_per_eV_per_atom": 1.01, "unenhanced_sommerfeld_coefficient_mJ_per_K2_per_mol_of_atoms": 2.37, "density_g_per_cm3": 6.87, "volume_Å3_per_atom": 13.0, "magnetic_order": "none", "dimensions_of_bonding": 3, "is_polar": true, "nearest_neighbours_Å": {"V–V": 2.51, "V–Cr": 2.55, "V–Ge": 2.56}, "neighbours": {"V1": "10 V (2 at 2.56, 6 at 2.58 and 2 at 3.00 Å), 2 Ge at 2.90 Å and 2 Cr at 2.96 Å", "V2": "10 V (8 at 2.51 to 2.58 and 2 at 3.00 Å), 2 Ge at 2.95 Å and 2 Cr at 3.01 Å", "V3": "10 V at 2.51 to 3.13 Å, 2 Cr at 2.57 Å and 2 Ge at 2.62 Å", "V4": "2 Cr at 2.55 Å, 10 V at 2.55 to 3.02 Å and 2 Ge at 2.56 and 2.57 Å", "Cr": "12 V (8 at 2.55 to 2.57 and 4 at 2.96 to 3.01 Å) and 2 Ge at 2.94 Å", "Ge": "12 V at 2.56 to 2.95 Å and 2 Cr at 2.94 Å"}, "lowest_mixture_of_other_formulas": [{"formula": "V7Ge", "space_group": "Pm-3", "share_of_atoms": 0.75, "formation_energy_eV_per_atom": -0.205, "structure_is_by_analogy": true}, {"formula": "V3Ge", "space_group": "Pm-3n", "share_of_atoms": 0.125, "formation_energy_eV_per_atom": -0.384, "structure_is_from": "the Materials Project"}, {"formula": "Cr", "share_of_atoms": 0.125}], "energy_above_that_mixture_meV_per_atom": 66}, "structure": {"cell": {"a": 4.191, "b": 5.91, "c": 8.395}, "sites": [["V", "2a", 0, 0, 0], ["V", "2b", 0.5, 0, 0.2564], ["V", "4d", 0, 0.2348, 0.2564], ["V", "4e", 0.5, 0.2445, 0.5069], ["Cr", "2a", 0, 0, 0.5141], ["Ge", "2b", 0.5, 0, 0.7604]], "relaxed_in": "r²SCAN", "before_relaxation": {"source": "a calculated one from the Alexandria database", "space_group": "Amm2", "cell": {"a": 4.215, "b": 5.934, "c": 8.438}, "sites": [["V", "2a", 0, 0, 0], ["V", "2b", 0.5, 0, 0.2559], ["V", "4d", 0, 0.2361, 0.2555], ["V", "4e", 0.5, 0.2445, 0.5066], ["Cr", "2a", 0, 0, 0.5127], ["Ge", "2b", 0.5, 0, 0.7602]]}}, "notes_on_the_results": {"notes": ["Another structure of this formula, one from Alexandria in space group Pm-3, lies 47 meV per atom below the crystal. That structure has a formation energy of −0.183 eV per atom and 13.2 Å³ per atom, and is listed with 8 atoms in its primitive cell. On its own mesh of k-points, that structure's gap is zero in r²SCAN.", "No lower state came from starting with parallel or opposed spins."]}, "run_times": {"relaxation_and_ground_state": ["The learned potential PET-OMat, first guess at the structure, which DFT may not use (8 atoms): 7 s on 4 vCPUs (Intel Xeon).", "r²SCAN single point, 27 runs: from 11 s (8 atoms, 288 k-points, light settings) to 74 s (16 atoms, 144 k-points, spin-polarised, light settings) on 4 vCPUs (Intel Xeon), summing to 17 min.", "r²SCAN single point, 5 runs (16 atoms, spin-polarised, light settings): from 24 s (180 k-points) to 42 s (128 k-points) on 16 vCPUs, summing to 2.5 min.", "r²SCAN relaxation, 7 runs: from 10 s (8 atoms, 441 k-points, 5 steps) to 93 s (16 atoms, 168 k-points, spin-polarised, 8 steps) on 16 vCPUs (Intel Xeon), summing to 5.5 min.", "r²SCAN single point (8 atoms, 256 k-points, spin-polarised, light settings): 3.3 min on 4 vCPUs (Intel Xeon).", "r²SCAN single point with band energies (8 atoms, 420 k-points, bands at 346 k-points): 13 s on 16 vCPUs (Intel Xeon).", "Together these used 3.6 vCPU-hours."]}}